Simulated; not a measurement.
{"formula": "Pd6In2Te", "space_group": "P-62m", "property": "electric field gradients and quadrupole couplings", "method": {"name": "r²SCAN", "program": "our DFT code", "known_error": "In our tests on 74 crystals, 83 quadrupole couplings of various elements lay typically 10% from the measured ones, and within 25% four times in five, though small ones can be far off."}, "notes": ["The gradients are for atoms at rest. Vzz is the tensor's principal value of largest size. A coupling is the size of eQVzz/h, for the isotope's tabulated quadrupole moment Q (Stone, IAEA, INDC(NDS)-0833, 2021). A site's number counts its element's sites in the structure's order.", "Spin–orbit coupling is left out, which can move the gradients at and beside In and Te. In our tests it moved some heavy elements' by next to nothing, and Bi's in Bi₂Se₃ by over half."], "caution": "Some of these results are doubtful; see the notes after them.", "values": {"sites": {"Pd1": {"Vzz_1e21_V_per_m2": 2.26, "asymmetry": 0.4, "isotope": "105Pd", "quadrupole_coupling_size_MHz": 36.1, "highest_NQR_line_MHz": 10.5}, "Pd2": {"Vzz_1e21_V_per_m2": 4.0, "asymmetry": 0.8, "isotope": "105Pd", "quadrupole_coupling_size_MHz": 63.8, "highest_NQR_line_MHz": 17.4}, "In": {"Vzz_1e21_V_per_m2": 12.6, "asymmetry": 0.0, "Vzz_axis": "along c", "isotope": "115In", "quadrupole_coupling_size_MHz": 236, "highest_NQR_line_MHz": 39.3}, "Te": {"Vzz_1e21_V_per_m2": 6.7, "asymmetry": 0.0}}}, "structure": {"cell": {"a": 7.337, "c": 3.346}, "sites": [["Pd", "3f", 0.2835, 0, 0], ["Pd", "3g", 0.6172, 0, 0.5], ["In", "2c", "1/3", "2/3", 0], ["Te", "1b", 0, 0, 0.5]], "relaxed_in": "r²SCAN", "starting_structure": "a calculated one from the Alexandria database"}, "ground_state": {"method": "r²SCAN", "program": "our DFT code", "energy_above_hull_meV_per_atom": 65, "magnetic_order": "none"}, "notes_on_the_results": {"notes": ["By Löwdin's projections, In's p orbital along the axis of Vzz holds 0.61 electrons, and the two across it 0.75 each on average. These counts move charge from anions to cations, so they compare only between sites with like neighbours, and to about 0.03 electron. In our tests an imbalance of under 0.2 electron followed the gradient poorly.", "The gradient at Pd1 and Pd2 is what is left of large parts that cancel. In our repeats of gradients over 0.3 × 10²¹ V/m² that passed our other checks, our DFT code's and VASP's sizes differed by over a quarter at 3 of 36 sites of Pd and 12 of 55 of Pt.", "At Pd1, Pd2 and Te, a coarser mesh of k-points may change the gradient by up to a quarter, or by 0.04 × 10²¹ V/m² where it is small."]}, "run_times": {"this_property": ["Our DFT code, r²SCAN single point with electric field gradients (9 atoms, 2,904 k-points): 19 s on 16 vCPUs (AMD EPYC).", "Our DFT code, r²SCAN single point with electric field gradients (9 atoms, 1,539 k-points): 29 s on 4 vCPUs (AMD EPYC).", "Our DFT code, r²SCAN single point (9 atoms, 735 k-points): 45 s on 4 vCPUs (Intel Xeon).", "Together these used 10 vCPU-minutes."]}}